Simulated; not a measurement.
{"subject": "Diffusion of one Co adatom on Ta(110) with Mn in a quarter of its top layer", "series": ["Adatoms on Ta(110) with Mn in a quarter of its top layer, in which the adatom changes", "Co adatoms on Ta(110), with a solute in a quarter of its top layer, in which the solute changes"], "substrate": "The cell has Mn₄Ta₆₀ and one adatom, in 11.37 × 11.37 Å at 109°, and is 22.4 Å high. It was cut from the bcc crystal (a = 3.281 Å in PBEsol), with close-packed rows along x, and its lowest 32 atoms are held. The added element's arrangement is a chosen model, p(2×2), and wasn't compared with others, such as mixed, clustered or misfitted ones. In PBEsol the slab's moments of over 0.3 μB are all parallel. The clean slab was relaxed in each semilocal method, also from one random shake, after which it distorted by up to 0.16 Å in RPBE (which lowers the cell by 0.10 eV). Each method keeps its own lowest structure, and the others' began from r²SCAN+rVV10's. The lowest site's slab was also relaxed without its adatom. That found nothing lower in r²SCAN+rVV10 and RPBE. It ended under that clean slab, by 0.03 eV in PBEsol (with atoms moved by up to 0.1 Å). So there adsorption energies count from that reconstructed layer, which this cell's size may select, and whose arrangement the site may or may not share. The clean surface's other values, the changes from it and the names of places are of the first structure. No other reconstruction was tried, whatever the real face does.", "method": {"PBEsol": "Plane-wave PAW in the DFT code, with a cutoff of 420 eV (the middle of a smooth one), 3 × 3 k-points centred on Γ, Gaussian smearing of 0.15 eV extrapolated to zero, and a dipole correction. Spin is collinear, with a free moment. Each site and saddle is converged to 0.03 eV/Å on DFT's own forces, and each saddle's DFT curvature along its path is negative or nearly zero, unless a doubt says otherwise. Forces had an SCF tolerance of 1e-6 eV an atom, which is looser than the default. Each energy had the default, and the program's search for lower electronic states. In a magnetic slab that search keeps the order of the slab's moments.", "r²SCAN+rVV10": "Converged in the same way at its own lattice constant (+0.4%), with a cutoff of 510 eV. PBEsol's points didn't give its barriers, so it had a search of its own, from those paths.", "RPBE": "Converged in the same way at its own lattice constant (+1.8%), with a cutoff of 420 eV. It had a search of its own, from PBEsol's paths. Its search took in a site that another search had found, and that proved lower in this method.", "search": "The learned potential PET-OMat-S v1.0.0, corrected to this case's 37 PBEsol points, proposed the structures. From 13 unlike places it found 6 sites and traced 14 paths between sites, and 3 exchanges with one surface atom, of which DFT followed the lowest if it came within about 0.6 eV of the hops. Every energy here is DFT's, but which sites a saddle joins, and the stability of each point in other directions, rest on that corrected potential.", "left_out": "The energies have no zero-point or thermal part, and no spin–orbit coupling. The cell is neutral, and the surface has no defects but those named."}, "known_errors": ["No measurement on a strained, capped, alloyed or partly covered metal was compared. Against 87 measured barriers on flat faces, mostly of metals, r²SCAN+rVV10's median error is 26% (0.08 eV), more often too high than too low, which misses our mark of 20%. Between cases that share an adatom or a substrate and differ by over 0.1 eV, it has the right order in 169 of 186 pairs, with a mean error of 47% of the mean difference. The measurements have errors too, and those of different laboratories sometimes differ severalfold. On the 67 that all three have, the median errors are 25% in r²SCAN+rVV10, 26% in PBEsol and 19% in RPBE.", "Against 26 measured adsorption energies of metal atoms, nearly all on metals, r²SCAN+rVV10's median error is 26% (0.53 eV; always guessing the measured median gives 15%), and it binds too strongly in 21. That misses our mark of 10%.", "A harder search from other starts, begun on another potential, was made for 24 random cases of this sort. It changed none of 31 barriers by over 0.03 eV, and 2 more had a value in only one of the searches. Rearranged structures are only met by chance, and it met one over 0.1 eV below the usual search's lowest in 1 of those cases. In one its lowest site was 1.6 eV (20%) higher.", "In 15 random cases on flat metals, two more layers with a finer k-mesh and more vacuum changed barriers by a mean of 0.01 eV (2% of their mean size) and at most 0.03 eV, and adsorption energies by a mean of 0.04 eV (1% or less of their mean size) and at most 0.14 eV. In 1 case the larger cell gave no barrier. In one more the two cells' lowest sites were unlike structures, 2.8 eV apart.", "In 11 random cases on flat metals, a wider cell changed barriers by a mean of 0.01 eV (3% of their mean size) and at most 0.07 eV, and adsorption energies by a mean of 0.04 eV (1% of their mean size) and at most 0.11 eV. In one more the two cells' lowest sites were unlike structures, 1.1 eV apart."], "meanings": "An adsorption energy is from the clean slab and the free atom, and is negative where the atom binds. A barrier for hopping is the highest saddle on the lowest route that was found from the adatom's lowest site to a copy of it, less that site's energy. A structure counts as rearranged, and not as a site, if an atom of the slab has left its place, or if the adatom lies over 2 Å below where it would touch the slab from above (by covalent radii). In an exchange the adatom takes a surface atom's place, and that atom becomes the adatom. Its barrier also counts from the lowest site.", "doubts": ["Some of these results are doubtful; see the notes after them."], "energies_eV": {"barrier for hopping, in the easiest direction": {"PBEsol": 1.095, "r²SCAN+rVV10": 0.841, "RPBE": 0.732}, "barrier for exchange with a surface atom": {"r²SCAN+rVV10": 0.977}, "adsorption energy": {"PBEsol": -5.76, "r²SCAN+rVV10": -4.725, "RPBE": -4.345}}, "not_found": ["The barrier for exchange with a surface atom isn't given in PBEsol, as PBEsol's lowest route ends halfway, with the two atoms sharing one place, and the rest of the way may be far higher. That route's top lies 0.28 eV above the site.", "The barrier for exchange with a surface atom isn't given in RPBE. Its saddle lies 0.53 eV above the lowest site, but it begins at another site, and in RPBE the lowest way to there that was traced takes about 0.73 eV.", "The energy after an exchange from the adatom's lowest site isn't given in PBEsol, as that exchange was followed only halfway."], "agreement_between_methods": ["The barrier for hopping spans 0.363 eV among these 3 methods, or 41% of their mean size.", "The adsorption energy spans 1.415 eV among these 3 methods, or 29% of their mean size.", "They agree on the sign of each energy that more than one of them gives."], "rates_per_second": {"about": "At 25, 100, 250 and 400 °C, for crossing one copy of that saddle from the site that its barrier counts from, by transition-state theory with no tunnelling or recrossing. Every method takes PBEsol's prefactors, which treat the adatom alone, on a held slab, as a quantum harmonic oscillator. The prefactors haven't been checked against measurements, and an error of 0.1 eV in a barrier changes a rate 49-fold at 25 °C and 5.6-fold at 400 °C.", "hopping, in the easiest direction": {"prefactor": "5.6e12, 5.6e12, 5.5e12, 5.5e12 (from vibrations of 4.6, 5.2 and 7.3 THz at the site, and 4.7 and 6.9 THz across the saddle)", "PBEsol": "1.7e-6, 9.1e-3, 1.6e2, 3.5e4", "r²SCAN+rVV10": "3.4e-2, 2.4e1, 4.4e4, 2.8e6", "RPBE": "2.4e0, 7.2e2, 4.9e5, 1.8e7", "fastest_over_slowest": "1.4e6, 8.0e4, 3.1e3, 5.2e2"}, "exchange with a surface atom": {"prefactor": "5.6e12, 5.6e12, 5.5e12, 5.5e12 (assumed to be that for hopping in the easiest direction, so these rates may be tenfold off or more)", "r²SCAN+rVV10": "1.7e-4, 3.6e-1, 2.1e3, 2.7e5"}}, "routes_in_PBEsol": {"barrier for hopping, in the easiest direction": "Routes of this height span the whole plane. On the corrected potential one of them has 5 moves, of 1.4, 1.0, 3.0, 1.3 and 1.5 Å, and advances by (-5.7, 0.0) Å."}, "sites_and_saddles_in_PBEsol": {"lowest site": {"nearest_neighbours_A": "1 Mn at 2.10, 2 Ta at 2.41, 1 Ta at 2.52", "height_over_the_clean_slab's_outermost_atom_A": -0.0, "most_displaced_atom_of_the_slab": "Mn, by 0.98 Å, with its neighbours 1 Co at 2.10, 2 Ta at 2.45, 1 Ta at 2.54, 2 Ta at 2.68 Å", "adatom's_Bader_charge_e": -0.84, "adatom's_Hirshfeld_moment_muB_along_the_top_layer's": 0.01, "change_in_the_work_function_eV": 0.08, "atoms_around_the_adatom_A": "Co 0.00 0.00 0.00; Mn 1.71 -1.21 -0.09; Ta -0.10 2.41 0.06; Ta -2.30 -0.71 0.06; Ta -1.04 0.74 -2.17; Ta 1.85 0.63 -2.03; Ta 0.02 -1.95 -2.03; Ta -0.98 -3.36 0.02; Ta 2.84 2.04 0.02; Ta -2.89 2.05 0.00; Ta 4.09 -0.63 0.04; Ta 1.95 -3.64 0.04; Ta 0.96 3.37 -2.22; Ta -2.86 -2.02 -2.22; Ta 2.90 -2.05 -2.18"}, "saddle of the hop": {"energy_over_the_lowest_site_eV": 1.095, "place": "a short bridge", "nearest_neighbours_A": "1 Ta at 2.29, 1 Ta at 2.31", "height_over_the_clean_slab's_outermost_atom_A": 1.73, "most_displaced_atom_of_the_slab": "Mn, by 0.24 Å", "adatom's_Bader_charge_e": -0.54, "adatom's_Hirshfeld_moment_muB_along_the_top_layer's": 0.99, "change_in_the_work_function_eV": -0.15, "adatom's_rough_share_of_the_motion_along_the_path": 0.89, "atoms_around_the_adatom_A": "Co 0.00 0.00 0.00; Ta -0.43 1.40 -1.76; Ta 0.69 -1.38 -1.72; Mn -2.18 -1.25 -1.82; Ta 2.40 1.20 -1.64; Ta -3.29 1.49 -1.70; Ta -1.37 -0.02 -3.92"}, "saddle of the exchange, whose barrier isn't given": {"energy_over_the_lowest_site_eV": 0.277, "nearest_neighbours_A": "1 Mn at 2.16, 1 Ta at 2.29, 1 Ta at 2.40, 1 Ta at 2.63", "height_over_the_clean_slab's_outermost_atom_A": -0.04, "most_displaced_atom_of_the_slab": "Ta, by 0.99 Å, with its neighbours 1 Co at 2.29, 1 Mn at 2.33, 1 Ta at 2.82, 1 Ta at 2.83, 1 Ta at 2.92, 1 Ta at 3.08 Å", "adatom's_Bader_charge_e": -0.88, "adatom's_Hirshfeld_moment_muB_along_the_top_layer's": 0.0, "change_in_the_work_function_eV": -0.02, "adatom's_rough_share_of_the_motion_along_the_path": 0.36, "atoms_around_the_adatom_A": "Co 0.00 0.00 0.00; Mn -1.37 1.66 -0.10; Ta 0.35 -2.22 0.44; Ta 1.09 -0.05 -2.14; Ta 2.24 1.37 0.09; Ta -1.82 0.08 -2.13; Ta -2.57 -1.28 0.04; Ta 3.00 -1.35 0.05; Ta 0.03 2.64 -2.05; Ta -0.84 -2.69 -2.09; Ta 1.99 -2.73 -2.12; Ta -3.80 1.36 0.05; Ta 1.04 4.05 0.04"}, "halfway structure of the exchange": {"energy_over_the_lowest_site_eV": 0.033, "nearest_neighbours_A": "1 Ta at 2.23, 1 Ta at 2.35, 1 Mn at 2.37", "height_over_the_clean_slab's_outermost_atom_A": -0.21, "most_displaced_atom_of_the_slab": "Ta, by 1.46 Å, with its neighbours 1 Co at 2.23, 1 Mn at 2.28, 1 Ta at 2.83, 1 Ta at 3.00 Å", "adatom's_Bader_charge_e": -0.93, "adatom's_Hirshfeld_moment_muB_along_the_top_layer's": 0.0, "change_in_the_work_function_eV": -0.19, "atoms_around_the_adatom_A": "Co 0.00 0.00 0.00; Ta 0.11 -2.01 0.95; Ta 0.95 0.60 -2.07; Mn -1.15 2.07 -0.05; Ta 1.90 1.95 0.20; Ta -2.68 -0.77 0.21; Ta -1.93 0.63 -1.98; Ta 2.76 -0.76 0.22; Ta -0.97 -2.11 -1.84; Ta 1.82 -2.14 -1.91; Ta -0.09 3.24 -1.96; Mn 0.95 -3.87 -0.05; Ta -2.13 -3.59 0.25"}}, "in_the_other_searches": {"r²SCAN+rVV10": {"lowest site": {"place": "a long bridge (the lattice's own site)", "nearest_neighbours_A": "1 Mn at 2.37, 1 Ta at 2.49, 2 Ta at 2.59", "size_of_the_adatom's_moment_muB": 1.76}, "saddle of the easiest hop": {"place": "a short bridge", "nearest_neighbours_A": "1 Ta at 2.41, 1 Ta at 2.42", "size_of_the_adatom's_moment_muB": 1.84}}, "RPBE": {"lowest site": {"place": "0.3 Å from a long bridge (the lattice's own site)", "nearest_neighbours_A": "1 Mn at 2.31, 1 Ta at 2.50, 1 Ta at 2.64, 1 Ta at 2.65", "size_of_the_adatom's_moment_muB": 1.44}, "saddle of the easiest hop": {"place": "a short bridge", "nearest_neighbours_A": "1 Ta at 2.36, 1 Ta at 2.38", "size_of_the_adatom's_moment_muB": 1.29}}}, "clean_surface": {"work_function_eV": {"PBEsol": 4.61, "r²SCAN+rVV10": 4.64, "RPBE": 4.35}, "top_layer's_d_band_centre_from_the_Fermi_level_eV": {"PBEsol": {"Mn": -0.12, "Ta": 1.07}}, "largest_Hirshfeld_moment_of_an_atom_muB": {"PBEsol": 0.92, "r²SCAN+rVV10": 3.57, "RPBE": 3.35}}, "free_atom": {"moment_muB": {"PBEsol": 3.0, "r²SCAN+rVV10": 3.0, "RPBE": 3.0}}, "notes_on_the_results": {"doubts": ["RPBE converged on a lower saddle than the one given, which the search's last paths don't include, so it may have missed a lower route.", "RPBE converged on a lower minimum than the one given, which the search's last paths don't include, so it may have missed a lower site.", "At the lowest site the atom lies at least partly within the top layer, so it is no ordinary adatom, and a hop's barrier includes its climb out.", "For the halfway structure of the exchange, the program warned in RPBE that it couldn't confirm the electronic state as the lowest.", "The methods give the adatom unlike spins at its lowest site, with 0.0 μB in PBEsol, 1.8 μB in r²SCAN+rVV10 and 1.4 μB in RPBE.", "The clean slab takes another structure in RPBE than in r²SCAN+rVV10, so their values are for unlike surfaces."]}, "run_times": ["r²SCAN+rVV10 relaxation of a bulk metal in the DFT code (1 atoms): 12 s on 8 vCPUs (AMD EPYC).", "r²SCAN+rVV10 relaxation of a clean slab (64 atoms): 1,336 s on 16 vCPUs (AMD EPYC).", "PBEsol relaxation of a bulk metal in the DFT code (1 atoms): 8 s on 8 vCPUs (AMD EPYC).", "PBEsol relaxation of a clean slab, 2 runs (64 atoms): 191 to 4,022 s each on 16 vCPUs (AMD EPYC).", "search for sites and paths on the learned potential PET-OMat-S v1.0.0 (65 atoms): 358 s on 8 vCPUs (AMD EPYC).", "PBEsol single points that steer the search in the DFT code, 11 runs (65 atoms): 1,369 to 6,856 s each on 16 vCPUs (Intel Xeon, Intel Xeon 6975P-C).", "search for sites and paths on the learned potential PET-OMat-S v1.0.0, corrected to the DFT points so far, 9 runs (65 atoms): 123 to 1,142 s each on 8 vCPUs (AMD EPYC, Intel Xeon).", "PBEsol points that settle a minimum, and its search for lower states, in the DFT code, 2 runs (65 atoms): 1,886 to 2,208 s each on 16 vCPUs (AMD EPYC, Intel Xeon).", "PBEsol points that settle a saddle, and its search for lower states, in the DFT code, 2 runs (65 atoms): 3,628 to 4,636 s each on 16 vCPUs (AMD EPYC).", "search for sites and paths on the learned potential PET-OMat-S v1.0.0, corrected to the DFT points so far, 8 runs (65 atoms): 150 to 707 s each on 16 vCPUs (AMD EPYC, Intel Xeon).", "PBEsol single point of a clean slab, with the search for lower states, in the DFT code (64 atoms): 3,346 s on 16 vCPUs (Intel Xeon).", "PBEsol states of a free atom in the DFT code (1 atoms): 26 s on 8 vCPUs (AMD EPYC).", "PBEsol single points for the adatom's vibrations in the DFT code, 2 runs (65 atoms): 1,080 to 1,311 s each on 16 vCPUs (AMD EPYC, AMD EPYC 9755).", "r²SCAN+rVV10 single point of a clean slab, with the search for lower states, in the DFT code (64 atoms): 1,137 s on 16 vCPUs (AMD EPYC).", "r²SCAN+rVV10 states of a free atom in the DFT code (1 atoms): 152 s on 8 vCPUs (AMD EPYC).", "r²SCAN+rVV10 points that settle a minimum, and its search for lower states, in the DFT code (65 atoms): 2,476 s on 16 vCPUs (AMD EPYC).", "r²SCAN+rVV10 points that settle a saddle, and its search for lower states, in the DFT code (65 atoms): 8,652 s on 16 vCPUs (Intel Xeon).", "r²SCAN+rVV10 points that settle a saddle, and its search for lower states, in the DFT code, 2 runs (65 atoms): 137 to 233 s each on one H100.", "r²SCAN+rVV10 single points that steer the search in the DFT code, 8 runs (65 atoms): 37 to 98 s each on one H100.", "r²SCAN+rVV10 points that settle a minimum, and its search for lower states, in the DFT code, 4 runs (65 atoms): 84 to 163 s each on one H100.", "RPBE relaxation of a bulk metal in the DFT code (1 atoms): 9 s on 8 vCPUs (AMD EPYC).", "RPBE relaxation of a clean slab, 2 runs (64 atoms): 156 to 1,514 s each on 16 vCPUs (AMD EPYC).", "RPBE single point of a clean slab, with the search for lower states, in the DFT code (64 atoms): 2,235 s on 16 vCPUs (AMD EPYC).", "RPBE states of a free atom in the DFT code (1 atoms): 30 s on 8 vCPUs (AMD EPYC).", "RPBE points that settle a minimum, and its search for lower states, in the DFT code (65 atoms): 3,326 s on 16 vCPUs (AMD EPYC).", "RPBE points that settle a saddle, and its search for lower states, in the DFT code (65 atoms): 7,424 s on 16 vCPUs (Intel Xeon).", "RPBE points that settle a saddle, and its search for lower states, in the DFT code, 7 runs (65 atoms): 108 to 295 s each on one H100.", "PBEsol points that settle a minimum, and its search for lower states, in the DFT code (65 atoms): 138 s on one H100.", "RPBE points that settle a minimum, and its search for lower states, in the DFT code, 5 runs (65 atoms): 214 to 368 s each on one H100.", "RPBE single points that steer the search in the DFT code, 24 runs (65 atoms): 29 to 72 s each on one H100.", "PBEsol relaxation of a clean slab (64 atoms): 48 s on one H100.", "PBEsol single point of a clean slab, with the search for lower states, in the DFT code (64 atoms): 39 s on one H100.", "r²SCAN+rVV10 relaxation of a clean slab (64 atoms): 40 s on one H100.", "r²SCAN+rVV10 single point of a clean slab, with the search for lower states, in the DFT code (64 atoms): 41 s on one H100.", "RPBE relaxation of a clean slab (64 atoms): 44 s on one H100.", "RPBE single point of a clean slab, with the search for lower states, in the DFT code (64 atoms): 72 s on one H100."]}